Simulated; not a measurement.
{"material": "Co(0001) on YAlO₃(001) (orthorhombic perovskite structure)", "family": "metal films on oxides and halides", "design": {"metal": "Co(0001)", "substrate": "YAlO3(001)"}, "interface": "Co(0001) on YAlO₃(001) (orthorhombic perovskite structure)", "metal_structure": "hcp", "model": "A clean film on a clean face, at 0 K. It is strained to a common cell with at least six of its atoms to a layer, and never to a smaller one or a multiple of that, even where the two lattices match, so it usually meets the face at many different sites. The work of adhesion is the work to part them, or twice the metal's surface energy if that is less. The contact angle follows from it by the Young–Dupré equation.", "method": "r²SCAN+rVV10 with PAW at 450 eV, in the DFT code. The learned potential PET-MAD searched for the face's reconstruction and the film's placing, and DFT relaxed the lowest that it found, with the ceramic's lower half held and the film's outer layers rigid. There is no dipole correction. Each material's crystal and surface energy, and an insulator's band edges, were calculated once beforehand, and aren't among this design's timed runs.", "check_against_measurements": {"summary": "The work of adhesion was compared with published wetting, mostly read at second hand (Harding 1970, Ogino 1973, Li 1992, Gladkikh 2015, and others). Nearly all is of liquid drops, whose works were divided by 0.78, the median ratio of the liquids' measured tensions to the calculated surface energies. On 46 pairs, changes were 0.73 J/m² off, against 0.84 for predicting none, but changes of substrate alone were no better than predicting none, and Fe, Co and Ni on silica came out about 1 J/m² too low. So the least change is supported only for a change of metal. A single contact angle, fitted to all pairs, does better, at 0.60. Pairs that reacted in the laboratory were left out, though some are allowed here, such as Ti on MgO. The angle was not scored, and the height and the barrier are unchecked. Three pairs that were found later, on Y₂O₃ and BaTiO₃, were missed by 0.4 to 0.6 J/m², and leave those figures nearly as they are. Only 16 of the listed crystals were compared, so the rest are unchecked, as are films of Sb, Bi and compounds.", "properties": {"work of adhesion": {"bar": "missed, with an error in a change of 0.73 J/m² where at most 0.45 was allowed, and 73% of signs right where 80% were needed", "least_change_taken_as_resolved": "0.8 J/m²"}}, "failed": {"a work of adhesion's change between two substrates": "an error in a change of 0.68 J/m², against a bar of 0.45 and 0.60 for predicting no change"}}, "warnings": ["The pair was screened for reactions by a potential with no spin, which can miss this metal's."], "work_of_adhesion_J_per_m2": 1.56, "work_to_part_J_per_m2": 1.56, "work_to_part_before_sides_relax_J_per_m2": 2.0, "work_to_part_by_PET_MAD_J_per_m2": 1.64, "given_back_as_sides_relax_J_per_m2": {"film": 0.15, "ceramic": 0.29}, "contact_angle_degrees": 113, "metal_surface_energy_J_per_m2": 2.55, "ceramic_surface_energy_mean_of_both_faces_J_per_m2": 2.05, "first_layer_above_highest_ceramic_atom_angstrom": 1.76, "first_layer_to_nearest_ceramic_atom": {"Co–O": {"least_angstrom": 1.91, "mean_angstrom": 2.49, "film_atoms": 15, "film_atoms_near_the_least": 7, "near_means_within_angstrom": 0.35}, "Co–Y": {"least_angstrom": 2.92, "mean_angstrom": 3.26, "film_atoms": 15, "film_atoms_near_the_least": 8, "near_means_within_angstrom": 0.35}, "Co–Al": {"least_angstrom": 2.88, "mean_angstrom": 3.4, "film_atoms": 15, "film_atoms_near_the_least": 6, "near_means_within_angstrom": 0.35}}, "in_the_top_angstrom_of_a_cell_of_the_bare_face": "3 O, 2 Y and 2 Al", "area_angstrom2": 78.2, "film_principal_strains": [0.0546, -0.0603], "angle_as_laid_between_film_shortest_in_plane_bond_and_face_shortest_repeat_degrees": 24.8, "k_mesh": [4, 3, 1], "electron_barrier_with_HSE06_edges_eV": 3.31, "ceramic_HSE06_gap_on_its_mesh_eV": 7.38, "barrier_range_over_the_middle_atoms_eV": 0.53, "barrier_definition": "The bulk's HSE06 conduction edge, lined up on the electrostatic potential at the slab's middle atoms, less the slab's r²SCAN+rVV10 Fermi level. The range is the span of those atoms' line-ups. That span is between single sites of a thin, relaxed slab, and isn't the mean's error. In 173 test designs the innermost atoms alone moved the mean by at most about 0.25 eV.", "bulk_HSE06_and_r2SCAN_edges_seconds_on_16_CPUs": 37, "crystals": ["YAlO₃ is indexed in Pnma, with a = 5.310 Å, b = 7.362 Å, c = 5.168 Å, as DFT relaxed it. It started from the Materials Project's entry mp-3792, which PET-MAD relaxed first."], "structure_relaxed_by_PET_MAD": {"cell_angstrom": [[0.0, 7.362, 0.0], [-10.621, 0.0, 0.0], [0.0, 0.0, 28.138]], "elements": ["O", "O", "O", "O", "O", "O", "Y", "Y", "Al", "Al", "Al", "Al", "Y", "Y", "O", "O", "O", "O", "O", "O", "O", "O", "O", "O", "O", "O", "Y", "Y", "Al", "Al", "Al", "Al", "Y", "Y", "O", "O", "O", "O", "O", "O", "O", "O", "O", "O", "O", "O", "Y", "Y", "Al", "Al", "Al", "Al", "Y", "Y", "O", "O", "O", "O", "O", "O", "O", "O", "O", "O", "O", "O", "Y", "Y", "Al", "Al", "Al", "Al", "Y", "Y", "O", "O", "O", "O", "O", "O", "Co", "Co", "Co", "Co", "Co", "Co", "Co", "Co", "Co", "Co", "Co", "Co", "Co", "Co", "Co", "Co", "Co", "Co", "Co", "Co", "Co", "Co", "Co", "Co", "Co", "Co", "Co", "Co", "Co", "Co", "Co", "Co", "Co", "Co", "Co", "Co", "Co", "Co", "Co", "Co", "Co", "Co", "Co", "Co", "Co", "Co", "Co", "Co", "Co", "Co", "Co", "Co", "Co", "Co", "Co", "Co", "Co", "Co", "Co", "Co"], "positions_angstrom": [[-0.938, 0.128, 5.5], [-6.248, 0.128, 5.5], [-0.938, 3.552, 5.5], [-6.248, 3.552, 5.5], [-2.647, 5.521, 6.019], [-7.958, 5.521, 6.019], [-5.199, 1.84, 6.329], [-10.509, 1.84, 6.329], [-2.489, 7.311, 6.464], [-7.8, 7.311, 6.464], [-2.49, 3.731, 6.464], [-7.8, 3.731, 6.464], [-0.207, 5.521, 6.278], [-5.517, 5.521, 6.278], [-2.853, 1.84, 6.543], [-8.163, 1.84, 6.543], [-4.17, 3.955, 7.418], [-9.481, 3.955, 7.418], [-4.17, 7.088, 7.418], [-9.481, 7.088, 7.418], [-1.567, 7.078, 8.01], [-6.878, 7.078, 8.01], [-1.567, 3.965, 8.01], [-6.877, 3.965, 8.01], [-0.134, 1.84, 8.546], [-5.444, 1.84, 8.546], [-2.941, 5.521, 8.914], [-8.252, 5.521, 8.914], [-5.296, 7.361, 8.976], [-10.606, 7.361, 8.976], [-5.296, 3.682, 8.976], [-10.606, 3.682, 8.976], [-2.412, 1.84, 9.026], [-7.722, 1.84, 9.026], [-5.172, 5.521, 9.398], [-10.483, 5.521, 9.398], [-3.753, 3.358, 10.051], [-9.064, 3.358, 10.051], [-3.753, 0.323, 10.051], [-9.064, 0.323, 10.051], [-1.095, 0.326, 10.537], [-6.397, 0.317, 10.546], [-1.087, 3.356, 10.546], [-6.396, 3.36, 10.548], [-2.515, 5.521, 11.189], [-7.824, 5.516, 11.166], [-5.052, 1.838, 11.524], [-10.351, 1.828, 11.514], [-2.653, 7.376, 11.585], [-7.969, 7.354, 11.586], [-2.657, 3.668, 11.586], [-7.962, 3.684, 11.59], [-0.267, 5.506, 11.601], [-5.58, 5.524, 11.603], [-2.802, 1.842, 12.016], [-8.09, 1.838, 12.008], [-4.224, 4.008, 12.625], [-9.519, 4.011, 12.657], [-4.221, 7.031, 12.63], [-9.572, 7.033, 12.555], [-1.571, 7.114, 13.17], [-6.843, 7.045, 13.168], [-1.565, 3.949, 13.17], [-6.851, 3.983, 13.182], [-0.118, 1.857, 13.777], [-5.455, 1.839, 13.793], [-2.888, 5.53, 14.134], [-8.206, 5.534, 14.233], [-5.282, 7.347, 14.155], [-10.585, 7.36, 14.127], [-5.267, 3.694, 14.154], [-10.606, 3.705, 14.174], [-2.388, 1.838, 14.269], [-7.753, 1.887, 14.24], [-5.18, 5.511, 14.646], [-10.639, 5.537, 14.591], [-3.691, 3.457, 15.137], [-9.039, 3.528, 15.199], [-3.709, 0.2, 15.14], [-8.966, 0.173, 14.91], [-9.019, 7.342, 16.748], [-11.24, 8.171, 16.781], [-2.665, 6.861, 16.681], [-4.743, 7.886, 16.741], [-6.907, 8.601, 16.914], [-9.057, 9.758, 16.809], [-11.262, 10.557, 16.833], [-2.647, 9.208, 17.05], [-4.731, 10.323, 16.71], [-6.904, 11.107, 16.837], [-9.05, 12.077, 16.849], [-11.198, 5.692, 16.528], [-2.716, 11.61, 16.683], [-4.964, 12.76, 16.647], [-7.049, 6.164, 16.931], [-7.725, 7.437, 18.74], [-9.797, 8.463, 18.671], [-11.956, 6.917, 18.596], [-3.44, 7.937, 18.777], [-5.48, 9.084, 18.65], [-7.695, 9.902, 18.723], [-9.846, 10.906, 18.766], [-11.892, 9.445, 18.792], [-3.422, 10.488, 18.774], [-5.516, 11.516, 18.659], [-7.716, 12.33, 18.747], [-9.813, 6.023, 18.626], [-11.95, 11.911, 18.605], [-3.44, 12.896, 18.619], [-5.514, 6.62, 18.673], [-9.074, 7.27, 20.634], [-11.198, 8.252, 20.634], [-2.701, 6.779, 20.634], [-4.825, 7.761, 20.634], [-6.949, 8.742, 20.634], [-9.074, 9.724, 20.634], [-11.198, 10.706, 20.634], [-2.701, 9.233, 20.634], [-4.825, 10.215, 20.634], [-6.949, 11.196, 20.634], [-9.074, 12.178, 20.634], [-11.198, 5.798, 20.634], [-2.701, 11.687, 20.634], [-4.825, 12.669, 20.634], [-6.949, 6.288, 20.634], [-7.657, 7.434, 22.638], [-9.782, 8.415, 22.638], [-11.906, 6.943, 22.638], [-3.409, 7.924, 22.638], [-5.533, 8.906, 22.638], [-7.657, 9.888, 22.638], [-9.782, 10.869, 22.638], [-11.906, 9.397, 22.638], [-3.409, 10.378, 22.638], [-5.533, 11.36, 22.638], [-7.657, 12.342, 22.638], [-9.782, 5.961, 22.638], [-11.906, 11.851, 22.638], [-3.409, 12.832, 22.638], [-5.533, 6.452, 22.638]]}, "structure_relaxed_by_DFT": {"cell_angstrom": [[0.0, 7.362, 0.0], [-10.621, 0.0, 0.0], [0.0, 0.0, 28.138]], "elements": ["O", "O", "O", "O", "O", "O", "Y", "Y", "Al", "Al", "Al", "Al", "Y", "Y", "O", "O", "O", "O", "O", "O", "O", "O", "O", "O", "O", "O", "Y", "Y", "Al", "Al", "Al", "Al", "Y", "Y", "O", "O", "O", "O", "O", "O", "O", "O", "O", "O", "O", "O", "Y", "Y", "Al", "Al", "Al", "Al", "Y", "Y", "O", "O", "O", "O", "O", "O", "O", "O", "O", "O", "O", "O", "Y", "Y", "Al", "Al", "Al", "Al", "Y", "Y", "O", "O", "O", "O", "O", "O", "Co", "Co", "Co", "Co", "Co", "Co", "Co", "Co", "Co", "Co", "Co", "Co", "Co", "Co", "Co", "Co", "Co", "Co", "Co", "Co", "Co", "Co", "Co", "Co", "Co", "Co", "Co", "Co", "Co", "Co", "Co", "Co", "Co", "Co", "Co", "Co", "Co", "Co", "Co", "Co", "Co", "Co", "Co", "Co", "Co", "Co", "Co", "Co", "Co", "Co", "Co", "Co", "Co", "Co", "Co", "Co", "Co", "Co", "Co", "Co"], "positions_angstrom": [[-0.938, 0.128, 5.5], [-6.248, 0.128, 5.5], [-0.938, 3.552, 5.5], [-6.248, 3.552, 5.5], [-2.647, 5.521, 6.019], [-7.958, 5.521, 6.019], [-5.199, 1.84, 6.329], [-10.509, 1.84, 6.329], [-2.489, 7.311, 6.464], [-7.8, 7.311, 6.464], [-2.49, 3.731, 6.464], [-7.8, 3.731, 6.464], [-0.207, 5.521, 6.278], [-5.517, 5.521, 6.278], [-2.853, 1.84, 6.543], [-8.163, 1.84, 6.543], [-4.17, 3.955, 7.418], [-9.481, 3.955, 7.418], [-4.17, 7.088, 7.418], [-9.481, 7.088, 7.418], [-1.567, 7.078, 8.01], [-6.878, 7.078, 8.01], [-1.567, 3.965, 8.01], [-6.877, 3.965, 8.01], [-0.134, 1.84, 8.546], [-5.444, 1.84, 8.546], [-2.941, 5.521, 8.914], [-8.252, 5.521, 8.914], [-5.296, 7.361, 8.976], [-10.606, 7.361, 8.976], [-5.296, 3.682, 8.976], [-10.606, 3.682, 8.976], [-2.412, 1.84, 9.026], [-7.722, 1.84, 9.026], [-5.172, 5.521, 9.398], [-10.483, 5.521, 9.398], [-3.753, 3.358, 10.051], [-9.064, 3.358, 10.051], [-3.753, 0.323, 10.051], [-9.064, 0.323, 10.051], [-1.1, 0.328, 10.52], [-6.403, 0.321, 10.535], [-1.092, 3.357, 10.531], [-6.402, 3.358, 10.541], [-2.526, 5.52, 11.154], [-7.825, 5.516, 11.158], [-5.05, 1.839, 11.525], [-10.347, 1.833, 11.51], [-2.653, 7.367, 11.574], [-7.966, 7.358, 11.594], [-2.658, 3.676, 11.581], [-7.961, 3.68, 11.597], [-0.284, 5.503, 11.604], [-5.587, 5.525, 11.62], [-2.786, 1.843, 11.998], [-8.086, 1.838, 12.02], [-4.228, 3.986, 12.59], [-9.532, 3.982, 12.603], [-4.221, 7.058, 12.588], [-9.582, 7.055, 12.507], [-1.579, 7.083, 13.145], [-6.856, 7.048, 13.175], [-1.572, 3.968, 13.158], [-6.871, 3.981, 13.2], [-0.204, 1.846, 13.793], [-5.445, 1.84, 13.796], [-2.886, 5.531, 14.198], [-8.205, 5.532, 14.286], [-5.233, 7.336, 14.107], [-10.564, 7.345, 14.031], [-5.234, 3.714, 14.117], [-10.571, 3.704, 14.092], [-2.461, 1.833, 14.225], [-7.736, 1.882, 14.27], [-5.174, 5.524, 14.579], [-10.586, 5.534, 14.523], [-3.691, 3.465, 15.129], [-9.097, 3.485, 15.178], [-3.694, 0.208, 15.13], [-9.001, 0.21, 14.893], [-8.965, 7.403, 16.798], [-11.126, 8.268, 16.991], [-2.64, 6.814, 16.863], [-4.728, 7.896, 16.913], [-6.793, 8.824, 17.016], [-8.983, 9.836, 16.993], [-11.222, 10.699, 17.029], [-2.572, 9.268, 17.221], [-4.747, 10.336, 16.855], [-6.876, 11.246, 16.99], [-9.046, 12.2, 17.012], [-11.175, 5.82, 16.593], [-2.737, 11.656, 16.834], [-4.874, 12.807, 16.858], [-6.954, 6.36, 17.041], [-7.788, 7.739, 18.929], [-9.849, 8.745, 18.935], [-12.028, 7.245, 18.902], [-3.534, 8.202, 19.003], [-5.597, 9.282, 18.968], [-7.724, 10.207, 18.963], [-9.862, 11.204, 18.984], [-11.949, 9.724, 19.05], [-3.476, 10.686, 18.921], [-5.588, 11.721, 18.886], [-7.759, 12.654, 18.978], [-9.896, 6.305, 18.751], [-11.998, 12.205, 18.793], [-3.522, 13.111, 18.838], [-5.613, 6.815, 18.922], [-8.994, 7.289, 20.965], [-11.119, 8.27, 20.965], [-2.622, 6.798, 20.965], [-4.746, 7.78, 20.965], [-6.87, 8.761, 20.965], [-8.994, 9.743, 20.965], [-11.119, 10.724, 20.965], [-2.622, 9.252, 20.965], [-4.746, 10.234, 20.965], [-6.87, 11.215, 20.965], [-8.994, 12.197, 20.965], [-11.119, 5.816, 20.965], [-2.622, 11.706, 20.965], [-4.746, 12.688, 20.965], [-6.87, 6.307, 20.965], [-7.578, 7.452, 22.968], [-9.702, 8.434, 22.968], [-11.827, 6.962, 22.968], [-3.33, 7.943, 22.968], [-5.454, 8.925, 22.968], [-7.578, 9.906, 22.968], [-9.702, 10.888, 22.968], [-11.827, 9.416, 22.968], [-3.33, 10.397, 22.968], [-5.454, 11.379, 22.968], [-7.578, 12.36, 22.968], [-9.702, 5.98, 22.968], [-11.827, 11.87, 22.968], [-3.33, 12.851, 22.968], [-5.454, 6.471, 22.968]]}, "run_times": ["search of a film's placings with PET-MAD (140 atoms): 102 s on 16 vCPUs (Intel Xeon).", "r²SCAN+rVV10 relaxation of a slab (140 atoms): 2,073 s on 60 vCPUs (AMD EPYC).", "r²SCAN+rVV10 relaxation of a slab, 4 runs (60 to 80 atoms): 47 to 3,277 s each on 16 vCPUs (AMD EPYC, Intel Xeon).", "r²SCAN+rVV10 levels of a slab (140 atoms): 541 s on 60 vCPUs (AMD EPYC)."]}